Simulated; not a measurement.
{"material": "amorphous Sn₄₅Zn₂₁Ga₂₀Zr₁₄ oxide", "nominal_atomic_percent": {"Ga": 7.43, "O": 62.83, "Sn": 16.73, "Zn": 7.81, "Zr": 5.2}, "how_its_cells_were_made": "The learned potential PET-MAD-S 1.6 cooled 6 melts of about 102 atoms (starting temperature 2900 to 3600 K) at 64 to 78 K/ps, with its pressure corrected to DFT's, to 45% of their starting temperature, and then to 300 K in a few ps. VASP, in r²SCAN+rVV10 without spin, then relaxed each glass's atoms and volume at 0 K. Springs kept the hot anions from pairing. So fast a quench leaves more disorder than a real glass has, and the composition may really crystallise or unmix.", "cell": "Number 5 of 6. One cell's values scatter about the glass's.", "atoms_in_the_cell": {"Ga": 8, "O": 64, "Sn": 17, "Zn": 8, "Zr": 5}, "structure": {"method": "A learned potential's quench, last relaxed in r²SCAN+rVV10 by our DFT code.", "cubic_cell_side_angstrom": 10.823, "positions_angstrom": {"Ga": [[4.71, 2.91, 0.49], [10.48, 5.13, 6.07], [9.52, 1.94, 5.81], [1.53, 9.23, 10.23], [7.88, 6.7, 4.53], [7.44, 10.78, 8.67], [8.89, 9.42, 0.33], [5.39, 9.99, 0.02]], "O": [[2.11, 4.84, 10.43], [1.45, 7.4, 9.68], [1.09, 6.71, 5.65], [6.28, 3.94, 0.38], [8.06, 5.02, 3.84], [7.98, 5.86, 1.34], [4.02, 3.0, 9.61], [4.99, 1.75, 5.88], [3.83, 7.86, 3.85], [1.92, 1.02, 3.15], [7.29, 0.95, 2.62], [3.46, 9.05, 9.71], [10.6, 8.7, 0.27], [10.21, 1.76, 4.06], [4.56, 7.82, 6.87], [10.37, 5.43, 0.47], [3.59, 3.56, 1.83], [0.76, 6.49, 2.42], [10.03, 0.97, 7.35], [10.47, 1.51, 0.74], [2.01, 8.91, 7.17], [5.07, 5.54, 5.32], [3.69, 0.71, 8.19], [5.79, 10.02, 9.04], [8.82, 3.36, 1.96], [6.59, 10.05, 4.63], [6.42, 7.83, 3.34], [1.25, 9.09, 3.56], [9.36, 3.58, 6.6], [9.63, 10.2, 2.23], [8.54, 5.41, 8.96], [7.13, 9.63, 0.77], [0.8, 5.02, 7.62], [8.0, 9.42, 7.58], [5.45, 7.07, 0.11], [7.03, 7.64, 5.86], [8.82, 0.0, 9.9], [1.35, 2.23, 9.31], [4.55, 0.66, 3.49], [10.01, 9.61, 5.58], [4.69, 9.36, 1.62], [2.65, 5.36, 3.57], [7.01, 1.74, 8.31], [1.57, 0.91, 6.0], [6.36, 6.64, 8.41], [0.71, 10.35, 8.94], [4.61, 0.99, 0.39], [9.01, 6.24, 6.14], [2.02, 10.59, 0.58], [5.33, 5.46, 2.59], [6.25, 4.08, 7.73], [10.28, 7.48, 8.11], [3.75, 3.87, 7.26], [5.93, 3.14, 3.59], [8.36, 7.7, 10.05], [4.11, 10.04, 5.82], [9.38, 2.87, 9.54], [0.7, 3.78, 2.0], [9.32, 7.26, 3.49], [7.86, 1.27, 5.57], [3.1, 6.89, 1.23], [3.26, 6.12, 8.36], [2.89, 2.96, 4.67], [10.82, 4.42, 4.4]], "Sn": [[0.54, 10.29, 6.87], [2.19, 5.12, 1.55], [10.44, 1.17, 9.46], [9.17, 1.37, 2.29], [6.99, 4.32, 2.29], [5.31, 8.47, 5.09], [6.27, 1.29, 4.35], [1.9, 7.26, 3.9], [4.95, 5.72, 7.26], [3.99, 9.56, 7.82], [4.87, 7.37, 2.07], [4.29, 4.31, 3.95], [1.46, 7.01, 7.61], [8.14, 3.58, 8.19], [1.12, 2.83, 3.7], [10.29, 6.94, 10.08], [3.24, 0.89, 4.97]], "Zn": [[3.53, 0.21, 1.91], [10.15, 8.92, 3.77], [3.54, 7.04, 10.12], [0.87, 10.45, 2.15], [10.24, 3.51, 0.36], [8.16, 10.1, 5.79], [2.86, 1.04, 9.97], [6.79, 9.72, 2.64]], "Zr": [[9.84, 5.45, 2.6], [2.27, 3.96, 8.73], [5.0, 2.33, 7.82], [8.17, 7.36, 7.65], [7.05, 6.04, 10.4]]}}, "density": {"method": "The volume that VASP's r²SCAN+rVV10 gave after the learned potential's quench.", "known_error": "It was 4% from the measured density (root mean square) in 45 oxide glasses and dense films.", "g_per_cm3": 6.0}, "thermal_conductivity": {"method": "Calculated by the harmonic theory of Allen and Feldman, in r²SCAN+rVV10 without spin, by our plane-wave PAW DFT code. That relaxed the cell's atoms again at its volume, to 0.003 eV/Å, and found its force constants by perturbation theory, at 500 eV and Γ. They were interpolated to 4×4×4 wavevectors, with the long-ranged forces of the Born charges. A mode's diffusivity sums its couplings to the others by the heat flux, and we gave that sum's delta function a Gaussian's standard deviation of 1 meV, which is four spacings of the lower half of the modes. The modes have Bose–Einstein statistics, and the structure is frozen at every temperature. Anharmonicity, the long free paths of sound waves, any electrons' heat and a film's interfaces are left out.", "known_error": "It usually reads low, and it failed its check on films. For about 55 bulk oxide glasses at room temperature, it gave a median 0.8 of the measured value, and 0.65 to 1.1 for eight in ten. About a quarter of those were measured as diffusivities, which we multiplied by our own heat capacities. For 19 oxide and nitride films the median was 0.8 too, but that range was 0.5 to 1.6, and it predicted the changes between one laboratory's films no better than assuming none. In–Zn and In–Ga–Zn oxides read 0.45 to 0.75, and no oxide of Hf or Zr could be checked. Other temperatures are nearly unchecked, and the cold values can be much lower still, as Si₃N₄'s was at 100 K.", "at_300_k_w_per_m_k": 0.89, "along_x_y_and_z_at_300_k_w_per_m_k": [0.937, 0.868, 0.866], "by_temperature_w_per_m_k": {"100 K": 0.469, "150 K": 0.636, "200 K": 0.752, "250 K": 0.833, "300 K": 0.89, "400 K": 0.961, "500 K": 1.0, "600 K": 1.02}}, "dielectric_response": {"method": "Perturbation theory in r²SCAN+rVV10 by our DFT code, on a shifted 2×2×2 mesh, with the ions' part from the harmonic modes at Γ. One soft mode can dominate that part in a cell.", "known_error": "These weren't themselves checked against measurements. In 356 oxide cells both constants were a median 2% above those of a method in VASP, whose static constant erred by about 25% against measured oxides. That one was 1.6 to 1.8 times too high for five of nine films with much La or Zr, and only 0.4 to 0.6 of the four highest measured constants, those of Nb₂O₅, SrTa₂O₆, LaLuO₃ and a bismuth borate.", "electronic_dielectric_constant": 4.15, "static_dielectric_constant": 15.2, "mean_born_charges_e": {"Ga": 3.1, "O": -2.14, "Sn": 4.11, "Zn": 2.22, "Zr": 4.92}}, "run_times": ["r²SCAN+rVV10 relaxation, perturbation theory with a field and Allen–Feldman sums in our DFT code (102 atoms): 664 s on 16 vCPUs (AMD EPYC)."]}